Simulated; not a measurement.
{"formula": "PtAu3Bi6", "space_group": "P2_1/c", "property": "electric field gradients and quadrupole couplings", "method": {"name": "r²SCAN+rVV10", "program": "dft", "known_error": "These runs use's own PAW data, which differ from the ground state's."}, "notes": ["Spin–orbit coupling is left out, which can move the gradients at and beside Pt, Au and Bi. In our tests it moved some heavy elements' by next to nothing, and Bi's in Bi₂Se₃ by over half.", "We haven't compared a gradient at Pt with measurement, so the known error doesn't cover it."], "caution": "Some of these results are doubtful; see the notes after them.", "structure": {"cell": {"a": 7.503, "b": 6.913, "c": 12.054, "beta": 123.69}, "sites": [["Pt", "2a", 0, 0, 0], ["Au", "2d", 0.5, 0, 0.5], ["Au", "4e", 0.3485, 0.1875, 0.8014], ["Bi", "4e", 0.0568, 0.5172, 0.7479], ["Bi", "4e", 0.2236, 0.6479, 0.0878], ["Bi", "4e", 0.3966, 0.1522, 0.0867]], "relaxed_in": "r²SCAN+rVV10", "starting_structure": "a calculated one from the Alexandria database"}, "values": {"sites": {"Pt": {"Vzz_1e21_V_per_m2": -7.42, "asymmetry": 0.72}, "Au1": {"Vzz_1e21_V_per_m2": -5.76, "asymmetry": 0.52, "isotope": "197Au", "quadrupole_coupling_size_MHz": 76.2, "highest_NQR_line_MHz": 39.8}, "Au2": {"Vzz_1e21_V_per_m2": 5.08, "asymmetry": 0.64, "isotope": "197Au", "quadrupole_coupling_size_MHz": 67.2, "highest_NQR_line_MHz": 35.8}, "Bi1": {"Vzz_1e21_V_per_m2": -21.6, "asymmetry": 0.41, "Vzz_axis": "towards a neighbouring Pt", "isotope": "209Bi", "quadrupole_coupling_size_MHz": 220, "highest_NQR_line_MHz": 36.2}, "Bi2": {"Vzz_1e21_V_per_m2": 15.7, "asymmetry": 0.85, "Vzz_axis": "at 88° to its shortest bond (to Pt)", "isotope": "209Bi", "quadrupole_coupling_size_MHz": 160, "highest_NQR_line_MHz": 25.0}, "Bi3": {"Vzz_1e21_V_per_m2": -27.7, "asymmetry": 0.92, "Vzz_axis": "towards a neighbouring Pt", "isotope": "209Bi", "quadrupole_coupling_size_MHz": 283, "highest_NQR_line_MHz": 43.8}}}, "ground_state": {"method": "r²SCAN+rVV10", "program": "dft", "energy_above_hull_meV_per_atom": 59, "magnetic_order": "none"}, "notes_on_the_results": {"notes": ["The gradients are for atoms at rest. Vzz is the tensor's principal value of largest size. A coupling is the size of eQVzz/h, for the isotope's tabulated quadrupole moment Q (Stone, IAEA, INDC(NDS)-0833, 2021, and for Bi arXiv:2503.19488). A site's number counts its element's sites in the structure's order.", "At Bi2, a coarser mesh of k-points changes the gradient by 6%.", "By Löwdin's projections in the DFT code, Bi1's p orbital along the axis of Vzz holds 1.10 electrons, and the two across it 1.07 each on average; Bi2's p orbital along the axis of Vzz holds 1.02 electrons, and the two across it 1.05 each on average; Bi3's p orbital along the axis of Vzz holds 1.11 electrons, and the two across it 1.04 each on average. These counts move charge from anions to cations, so they compare only between sites with like neighbours, and to about 0.03 electron. In our tests an imbalance of under 0.2 electron followed the gradient poorly.", "The gradient at Pt is what is left of large parts that cancel.", "The gradient at Au1 and Au2 is less sure than the known error says. Those of linear gold(I) were 11 to 38% too small, and those of square-planar gold(III) up to 1.9 mm/s off, most of all where the measured one is near zero.", "At Pt, Au1 and Au2, a coarser mesh of k-points may change the gradient by up to a quarter, or by 0.04 × 10²¹ V/m² where it is small.", "Where the asymmetry is near 1, Vzz's sign and axis say little."]}, "run_times": {"this_property": ["r²SCAN+rVV10 single point with electric field gradients (20 atoms, 360 k-points): 76 s on 16 vCPUs (Intel Xeon).", "r²SCAN+rVV10 single point with electric field gradients on a coarser k-mesh as a check (20 atoms, 200 k-points): 75 s on 16 vCPUs (Intel Xeon).", "r²SCAN+rVV10 single point (20 atoms, 200 k-points): 76 s on 16 vCPUs (Intel Xeon).", "Together these used 61 vCPU-minutes."]}}